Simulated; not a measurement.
{"step": "MoNF* + H* → MoN* + HF*", "face": "β-Mo₂N(001)", "about": "Part of a network of reactions for the thermal atomic layer deposition of Mo2N on itself. The slab was cut from the crystal at rev-vdW-DF2's lattice (a = 4.244, c = 7.987 Å), and is 10.3 Å thick, with its lowest 67% of atoms held and Mo and N outermost. In rev-vdW-DF2 it had the lowest surface energy of 12 endings with the film's own formula, of 8 low-index faces that aren't polar, each in its smallest cell. In rev-vdW-DF2's tests of this slab with Cl, CO and an adatom, a finer k-mesh than the energies' moved an energy of adsorption by up to 0.03 eV (1.3%), a wider cell (where the site was the same) by 0.01 eV (0.4%), and more held layers by 0.01 eV (0.6%), where the percentages are of those energies' mean size. In rev-vdW-DF2 3.5% of the bulk crystal's phonon modes are imaginary, down to 125i cm⁻¹, so it may distort, though this slab didn't. By that functional's static energies this ending would take up more N wherever the film is stable, so a lone fragment here binds to a face that would probably be partly covered. Vibrations are taken on a rigid slab, so by the reduced mass the stretch of a bond to one of its N, other than H's, can be a quarter or more too low. The film is taken to be this form of the crystal, though it may grow in another, or be amorphous.", "method": "Plane-wave PAW DFT in our DFT code. rev-vdW-DF2 made the structures and vibrations, from starts that learned potentials proposed, and r²SCAN+rVV10, optB88-vdW and RPBE are single points on those structures. optB88-vdW is close kin to rev-vdW-DF2, so their agreement shows little, and RPBE has no dispersion, so it binds large fragments too weakly. A star marks what is adsorbed. Each fragment is alone in its cell on a clean face, where a film that grows is crowded and rough. Energies are electronic, with no zero-point energy unless they say so. The slab is Mo72N36, with its lowest 72 atoms held, in a cell of 1.08 nm² by 27.5 Å, with a dipole correction. Its k-mesh is 2×2 shifted for structures and 3×3 shifted for energies, which are extrapolated from a Gaussian smearing of 0.2 eV. Each energy had a search for lower electronic states. rev-vdW-DF2's also tested for a magnet, and the other methods have spin only where it found one. Wavenumbers are with the slab held still, so by the reduced mass the stretch of a bond to one of its atoms is too low, by up to about half where that atom is much the lighter. Reactants and products are each at their lowest found, and apart, from runs that aren't among those timed here. Atoms count as bonded within 1.22 times the sum of their covalent radii plus 0.1 Å, and hollows of different stacking aren't told apart.", "search": "The learned potential PET-MAD began 36 scans and 80 guesses with the bonds half made, and refined the lowest, which it also tried at 24 other places. Another learned potential climbed from 32 copies of the lowest tops. DFT tried 2 of the lowest paths, and a lower one may exist. Moves between sites and conformers are taken to be faster than the step. One calculator jumped between all these structures, which is the likely cause of any warning on its trajectory's energy.", "known_errors": ["Against 15 barriers of small molecules on Ru, Rh, Ir and NiAl, derived from measurements (three are those of functionals that match molecular beams, one of them RPBE), the mean absolute error was 0.41 eV (46% of the mean size) in rev-vdW-DF2, 0.50 (55%) in r²SCAN+rVV10, 0.35 (39%) in optB88-vdW and 0.16 (18%) in RPBE. On average rev-vdW-DF2 put the 7 from the gas 0.56 eV (77%) too low, the 5 splittings on the surface 0.29 eV (31%) too low and the 3 recombinations 0.28 eV (22%) too high. In rev-vdW-DF2, 29 differences between them of over 0.2 eV (0.87 on average) were 58% off, and 86% had the right sign. So rev-vdW-DF2 missed our pass mark (0.2 eV and 25%, with differences under 50% off and 85% right in sign). RPBE met it. Trends between faces are barely tested. No measured case had a halogen, a precursor or a large ligand, or was on Mo or a silicide.", "In all 26 whole reactions that were checked against tabulated enthalpies (of metal halides, carbonyls and RuO₄), all four methods put the way from the gaseous precursor to the film too far uphill, by a mean 1.6 to 1.9 eV a molecule (47% to 57% of the mean size). Their spread doesn't show this error, and how it's shared among the steps is unknown.", "A random 162 steps were searched again on PET-MAD alone, about three times as hard and from another seed. In rev-vdW-DF2 its top was over 0.1 eV lower (about 14% of a typical barrier) in 24, and that much higher in 11. Only 10 of the lower ones were converged saddles that lead to the products, and those were at most 0.5 eV lower.", "As a test of the program alone, VASP made r²SCAN+rVV10 single points on the same structures for 1099 steps of smaller fragments without spin. Its barriers differed from our DFT code's by a mean 0.004 eV (0.6% of their mean size), and by at most 0.03."], "outcome": "The top is a saddle that was converged on DFT's forces, with a negative curvature along its mode. DFT relaxations from its two sides gave the structures before and after it. Those could stop at 0.05 eV/Å, so either may be a shelf and no true minimum. It's the highest point of a path of several stages, not all of which DFT followed.", "top_above_the_reactants_eV": {"rev-vdW-DF2": 2.18, "r²SCAN+rVV10": 2.31, "optB88-vdW": 2.15, "RPBE": 2.09, "range": "0.22 eV, 10% of their mean size (0.16 eV without RPBE)"}, "reaction_energy_eV": {"rev-vdW-DF2": 2.15, "r²SCAN+rVV10": 2.27, "optB88-vdW": 2.13, "RPBE": 2.19, "range": "0.14 eV, 6% of their mean size (0.14 eV without RPBE)", "signs": "agree"}, "rates": {"about": "By transition-state theory, at kT/h over the highest in free energy of the top and the two sides, with no tunnelling, diffusion or count of equivalent paths. Where two fragments meet, a constant is per site, and is to be multiplied by both coverages. The adsorbate's atoms vibrate harmonically on a rigid slab, with imaginary modes and those under 50 cm⁻¹ raised to that, which understates the entropy of what is loosely bound.", "°C": [200, 300, 400], "forward": {"rev-vdW-DF2_zero_point_change_to_the_top_eV": 0.07, "rev-vdW-DF2_prefactor_over_the_top_at_300_°C_per_s": "1.8e+13", "log10_rate_constant_per_s": {"rev-vdW-DF2": [-10.8, -6.5, -3.6], "r²SCAN+rVV10": [-12.2, -7.7, -4.5], "optB88-vdW": [-10.5, -6.3, -3.4], "RPBE": [-10.6, -6.3, -3.2], "range": [1.7, 1.4, 1.3], "range_without_RPBE": [1.7, 1.4, 1.1]}}, "backward": {"rev-vdW-DF2_zero_point_change_to_the_top_eV": -0.01, "rev-vdW-DF2_prefactor_over_the_top_at_300_°C_per_s": "4.7e+12", "log10_rate_constant_per_s": {"rev-vdW-DF2": [12.4, 12.5, 12.5], "r²SCAN+rVV10": [12.3, 12.4, 12.5], "optB88-vdW": [12.5, 12.5, 12.6], "RPBE": [13.0, 13.1, 13.1], "range": [0.7, 0.7, 0.6], "range_without_RPBE": [0.2, 0.1, 0.1]}}}, "in_rev-vdW-DF2": {"apart": {"MoNF*": "Mo to 4 Mo; N to 2 Mo", "H*": "H to 4 Mo", "MoN*": "Mo to 4 Mo; N to 2 Mo", "HF*": "F to 1 Mo"}, "along_the_path": {"before": {"eV_against_the_top_on_the_structures_mesh": -0.29, "parting_Mo1–F2_Å": 2.25, "forming_F2–H4_Å": 1.02, "bonded": "Mo to 4 Mo; N to 2 Mo"}, "top": {"eV_against_the_top_on_the_structures_mesh": 0.0, "parting_Mo1–F2_Å": 3.12, "forming_F2–H4_Å": 0.98, "bonded": "Mo to 4 Mo; N to 2 Mo"}, "after": {"eV_against_the_top_on_the_structures_mesh": -0.14, "parting_Mo1–F2_Å": 3.59, "forming_F2–H4_Å": 1.01, "bonded": "Mo to 4 Mo; F to 1 Mo; N to 2 Mo"}}, "at_the_top": {"bonds_to_the_slab_Å": {"Mo1–Mo(s)": [2.43, 2.51, 3.08, 3.2], "N3–Mo(s)": [2.08, 2.11]}, "own_bonds_Å": {"Mo1–N3": 1.82, "F2–H4": 0.98}, "bader_charge_e": -0.68, "bader_charges_e": {"Mo1": 0.67, "F2": -0.76, "N3": -1.15, "H4": 0.57}, "work_function_eV": {"clean": 4.15, "with_it": 4.35}, "d_band_centre_of_the_bonded_atoms_when_clean_eV": -0.3, "largest_move_of_a_slab_atom_Å": 0.21, "wavenumbers_cm-1": "96i 63 111 133 147 180 316 379 435 545 718 2910", "structure_Å": "Mo1 0.00 0.00 1.52; F2 -2.53 -1.52 2.52; N3 1.81 0.07 1.31; H4 -1.94 -1.87 1.82; Mo(s) -0.68 -1.43 -0.33; Mo(s) 2.27 1.46 -0.20; Mo(s) -0.64 1.69 -0.23; Mo(s) 2.20 -1.32 -0.19"}}, "notes": ["In RPBE the top lies below the reactants or the products, so the barrier is only the rise to the higher of those."], "run_times": ["a search for a fragment's poses with the learned potential PET-MAD (111 atoms): 571 s on 16 vCPUs (AMD EPYC).", "a search for a step's saddles with the learned potential PET-MAD (112 atoms): 3,477 s on 16 vCPUs (AMD EPYC).", "rev-vdW-DF2 search for a saddle and its ends in our DFT code, with the learned potential PET-MAD choosing the steps (112 atoms): 1,369 s on 16 vCPUs (AMD EPYC).", "rev-vdW-DF2 relaxation of a slab in our DFT code (108 atoms): 56 s on 16 vCPUs (AMD EPYC).", "rev-vdW-DF2 single point on a slab in our DFT code, with a search for lower electronic states, 3 runs (108 to 112 atoms): 31 to 1,487 s each on 16 vCPUs (AMD EPYC, Intel Xeon).", "r²SCAN+rVV10 single point on a slab in our DFT code, with a search for lower electronic states, 2 runs (108 to 112 atoms): 227 to 400 s each on 16 vCPUs (AMD EPYC, Intel Xeon).", "optB88-vdW single point on a slab in our DFT code, with a search for lower electronic states, 2 runs (108 to 112 atoms): 95 to 106 s each on 16 vCPUs (Intel Xeon).", "RPBE single point on a slab in our DFT code, with a search for lower electronic states, 2 runs (108 to 112 atoms): 57 to 122 s each on 16 vCPUs (AMD EPYC, Intel Xeon).", "searches for saddles and their ends with a learned potential, and not DFT (112 atoms): 25 s on one shared H100.", "rev-vdW-DF2 force constants of an adsorbate by finite differences in our DFT code (112 atoms): 563 s on 16 vCPUs (AMD EPYC)."]}